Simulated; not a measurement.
{"formula": "Sr2PdCu2", "space_group": "C2/c", "property": "optical response and colour of a metal", "method": {"name": "r²SCAN", "program": "dft", "known_error": "In our tests on 21 metals, its reflectance near 633 nm missed the measured one by 4 percentage points in the median, but by 19 to 28 in copper, TiN and AuAl₂, and in an earlier test by 38 in VN."}, "notes": ["The spectrum is that of independent particles, without local fields or spin–orbit coupling. The free electrons' damping isn't calculated, but taken as 0.1 eV. The transitions between bands are smeared by 0.1 eV, and their lifetimes, which would smooth peaks and dips, are left out.", "A reflectance is a flat surface's at normal incidence, and the colour is that of its mirror reflection in daylight. They and ε are means over polarisations. The film is free-standing and has that mean ε, and the sunlight is AM1.5G. The sphere is far smaller than the wavelength, and a value for a range is a mean over photon energy.", "r²SCAN puts the filled d bands of Cu too high, so any transitions from them begin too low, in a true metal by some tenths of an eV.", "The lowest plasmon is taken as the first energy at which ε₁ rises through zero with an ε₂ under 2, or under 5 if that zero is sharp. The strongest peak of energy loss can lie far higher."], "structure": {"cell": {"a": 9.302, "b": 5.796, "c": 8.675, "beta": 102.06}, "sites": [["Sr", "8f", 0.1547, 0.1236, 0.1551], ["Pd", "4e", 0, 0.6156, 0.25], ["Cu", "8f", 0.1227, 0.3768, 0.505]], "relaxed_in": "r²SCAN", "starting_structure": "a calculated one from the Alexandria database"}, "values": {"unscreened_plasma_energy_of_free_electrons_eV": 3.18, "least_unscreened_plasma_energy_over_polarisations_eV": 2.65, "polarisation_of_plasmon_and_onset": "in the direction in which the crystal conducts best", "lowest_plasmon_eV": 6.75, "interband_onset_eV": null, "reflectance_percent": {"450 nm": 44, "550 nm": 47, "633 nm": 51, "650 nm": 52}, "permittivity_at_633_nm": {"ε1": -3.2, "ε2": 10}, "interband_ε2": {"0.5 eV": 68, "0.75 eV": 41, "1 eV": 24, "1.25 eV": 17, "1.5 eV": 14, "2 eV": 9.8, "3 eV": 8.3, "5 eV": 4.1}, "plasmonic_quality_−ε1/ε2_at_633_nm": 0.32, "colour_CIELAB": {"L*": 74, "a*": 3, "b*": 3, "C*": 4}, "sunlight_absorbed_by_an_opaque_piece_percent": 43, "daylight_through_a_10_nm_film_percent": 41, "width_of_hyperbolic_range_eV": 0.0, "absorption_of_a_small_sphere_in_water_um2_per_um3": {"400 to 700 nm": 26, "700 to 1350 nm": 8.1}, "mean_interband_ε2_from_800_to_2500_nm": 29}, "ground_state": {"method": "r²SCAN", "program": "dft", "energy_above_hull_meV_per_atom": 90, "magnetic_order": "none"}, "notes_on_the_results": {"notes": ["The free electrons' plasma energy is 3.18 eV (3.8 at 19° from c, 3.0 at 31° from a and 2.7 along b). The plasmon is given for light polarised in the direction in which the crystal conducts best. With the transitions between bands, the lowest plasmon lies at 6.75 eV, where that polarisation's ε₁ rises through zero and ε₂, with the free electrons' part, is 1.6.", "For light polarised in the direction in which the crystal conducts best, the ε₂ of the transitions between bands is already over 1 at 0.3 eV, the lowest energy that is looked at, so no onset is given. A clear window, in which it stays under 1 just above the plasmon, is looked for only where the plasmon lies under 5 eV.", "At 633 nm, by axis, ε is −6.8 + 10i at 24° from c, −3.5 + 10i at 36° from a and 0.81 + 10i along b. Depending on the polarisation, the reflectance runs from 41 to 59%, a contrast of 19 points by the unrounded values.", "The absorption of a small sphere of it in water has no strong, clear peak between 0.5 and 5 eV, but rises to 103 μm² per μm³ by 5 eV. The sphere's plasmon needs ε₁ near −3.5 and a small ε₂.", "From 1.87 eV to 2.79 eV, ε₁ is negative for one polarisation and positive for another, and that is the widest of several such stretches. But to count as hyperbolic it has to be larger in size than ε₂ in both, and no such range is 0.05 eV wide. Within that stretch it comes nearest at 2.44 eV, where ε is −3.2 + 8.6i at 9° from c and 1.4 + 9.7i along b."]}, "run_times": {"this_property": ["r²SCAN single point with independent-particle optics (10 atoms, 288 k-points, 144-point k-mesh for the optics, 172 bands, k·p interpolation between the k-points): 66 s on 16 vCPUs (Intel Xeon)."]}}